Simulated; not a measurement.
{"formula": "BaClF", "space_group": "P4/nmm", "property": "sound speeds, the Debye temperature, and rough estimates of the thermal conductivity", "method": {"name": "Christoffel's equation for sound, starting from the crystal as relaxed in vdW-DF3-opt2", "program": "VASP 6.6.1", "run_in": "vdW-DF3-opt2", "by_quantity": ["Debye temperature, longitudinal speed of sound, transverse speed of sound: vdW-DF3-opt2, from the elastic constants"], "in_general": "The elastic constants, from strained cells in the ground state's own method, give the speeds and the Debye temperature. Cahill's model gives the conductivity of a glass, and Slack's formula a rough one for the crystal, with no scattering calculated and the anharmonicity guessed from Poisson's ratio. In our test on 51 measured crystals, with r²SCAN's elastic constants, Slack's was typically off by a factor of 2.6, either way. The ground state's own program gives the stresses. Our own scripts fit the elastic constants to them, and apply the published formulas."}, "values": {"longitudinal_sound_speed_of_a_polycrystal_in_km/s": 4.06, "shear_sound_speed_of_a_polycrystal_in_km/s": 2.14, "Debye_mean_of_the_sound_speeds_in_km/s": 2.39, "highest_sound_speed_in_any_direction_in_km/s": 4.13, "lowest_sound_speed_in_any_direction_in_km/s": 1.94, "acoustic_impedance_of_a_polycrystal_in_MRayl": 18.8, "Debye_temperature_from_the_elastic_constants_in_K": 250, "least_lattice_thermal_conductivity_at_300_K_by_Cahill's_model_in_W/(m_K)": 0.55, "lattice_thermal_conductivity_at_300_K_by_Slack's_formula_in_W/(m_K)": 2.7}, "structure": {"origin_choice": 2, "cell": {"a": 4.364, "c": 7.204}, "sites": [["Ba", "2c", 0.25, 0.25, 0.2058], ["Cl", "2c", 0.25, 0.25, 0.6479], ["F", "2a", 0.75, 0.25, 0]], "relaxed_in": "vdW-DF3-opt2", "starting_structure": "a measured one from the Crystallography Open Database"}, "notes_on_the_results": {"notes": ["Sound, from the elastic constants by VASP's vdW-DF3-opt2: in a polycrystal 4.06 km/s lengthwise and 2.14 in shear, from a bulk modulus of 48.2 GPa, a shear modulus of 21.2 GPa and a density of 4.64 g/cm³. Its acoustic impedance is 18.8 MRayl.", "The three waves' speeds in km/s are 4.10, 2.38 and 2.12 along a; 3.84, 2.12 and 2.12 along c. Over all directions they range from 1.94 to 4.13.", "Debye temperature: 250 K, from a mean speed of 2.39 km/s, which is over the single crystal's directions and weights the slowest waves most.", "Cahill's model gives 0.55 W/(m K) at 300 K for the conductivity that its lattice would have as a glass, which is roughly the least that it could have.", "Slack's formula gives 2.7 W/(m K) at 300 K, for 6 atoms in the primitive cell and a Grüneisen parameter of 1.82, which is only guessed from Poisson's ratio, 0.31. No scattering of phonons was calculated."]}, "run_times": {"this_calculation": ["The learned potential PET-OMat, finite-difference Hessian to precondition DFT's relaxation, 4 runs (6 atoms): 11 to 13 s each on 4 vCPUs (AMD EPYC), summing to 47 s.", "VASP, vdW-DF3-opt2 relaxation in a fixed cell for the elastic constants, 4 runs (6 atoms, 128 k-points): from 81 s (2 steps) to 2.5 min (3 steps) on 16 vCPUs, summing to 7.1 min.", "Together these used 1.9 vCPU-hours."]}}